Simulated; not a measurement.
{"formula": "IrSi", "space_group": "Pnma", "property": "relaxed structure and ground state", "method": {"name": "r²SCAN0", "program": "dft", "in_general": "The crystal is relaxed with density functional theory in a plane-wave PAW code, using r²SCAN0, a hybrid of r²SCAN with a quarter of exact exchange, with spin. DFT starts from a learned potential's guess (PET-MAD or PET-OMat) where that lies near the starting structure, and from the starting structure too where the guess goes far. A few collinear magnetic orders are tried wherever a moment survives, and the relaxation keeps the starting symmetry unless such an order lowers it. All this is at 0 K, for perfectly ordered crystals, without zero-point energy, spin–orbit coupling, a Hubbard U or long-range dispersion forces. Here r²SCAN relaxes each crystal first and searches its magnetic orders. r²SCAN0 then relaxes it again on a coarser k-mesh, and its energy is corrected to the usual mesh by the change that r²SCAN shows between the two. In HSE06, where we tested it, that leaves an error of about 2 meV per atom in an insulator, and up to 20 in a metal. Where both functionals give a crystal no moments and a gap of over 0.15 eV, and r²SCAN shows that the coarser mesh displaces its structure, that is corrected in the same way."}, "notes": ["r²SCAN0 began from r²SCAN's result, and ran on a coarser k-mesh. Its energy is corrected to the usual mesh by the change that r²SCAN shows between the two, which in a metal leaves it uncertain by 5 to 20 meV per atom."], "values": {"volume_Å3_per_atom": 13.75, "density_g_per_cm3": 13.3, "formation_energy_eV_per_atom": -0.951, "band_gap_eV": 0.0, "magnetic_order": "none"}, "structure": {"cell": {"a": 5.539, "b": 3.148, "c": 6.309}, "sites": [["Ir", "4c", -0.0019, 0.25, 0.2059], ["Si", "4c", 0.1816, 0.25, 0.5593]], "relaxed_in": "r²SCAN0", "starting_structure": "a measured one from the Crystallography Open Database", "before_relaxation": {"space_group": "Pnma", "cell": {"a": 5.558, "b": 3.211, "c": 6.273}, "sites": [["Ir", "4c", 0.005, 0.25, 0.2], ["Si", "4c", 0.19, 0.25, 0.57]]}}, "measured": ["Measured at an unlisted temperature: a = 5.558 Å, b = 3.211 Å and c = 6.273 Å (Korst et al., Journal of Physical Chemistry 61, 1541, 1957; COD 1527672). The relaxed volume is 1.7% smaller. In the measured cell, the relaxed fractional coordinates put every atom within 0.09 Å of its measured place."], "notes_on_the_results": {"notes": ["Relaxed IrSi: space group Pnma, 8 atoms in the primitive cell, 13.75 Å³ per atom, 13.30 g/cm³", "Neighbours: Ir has 6 Si at 2.38 to 2.55 Å and 4 Ir (2 at 2.82 and 2 at 3.04 Å). Si has 6 Ir at 2.38 to 2.55 Å and 2 Si at 2.66 Å.", "Formation energy: −0.951 eV per atom, from fcc Ir (space group Fm-3m) and Si (space group Fd-3m).", "Magnetism: no moments. No lower state with moments came from a search in r²SCAN, or from a start with high spins in r²SCAN0.", "r²SCAN had relaxed the crystal to 14.12 Å³ per atom.", "Band gap (r²SCAN0): none, so it is a metal."]}, "run_times": {"this_calculation": ["r²SCAN single point, 7 runs (8 atoms): from 4 s (108 k-points) to 14 s (320 k-points, spin-polarised, light settings) on 4 vCPUs, summing to 62 s.", "r²SCAN relaxation (8 atoms, 320 k-points, 9 steps): 10 s on 4 vCPUs (AMD EPYC 9R45).", "r²SCAN0 single point, 3 runs (8 atoms, 108 k-points): from 37 s to 91 s (spin-polarised) on 16 vCPUs (AMD EPYC), summing to 3.5 min.", "r²SCAN0 relaxation (8 atoms, 108 k-points, 8 steps): 2.2 min on 16 vCPUs (AMD EPYC).", "Together these used 95 vCPU-minutes."]}}